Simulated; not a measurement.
{"series": "Guests put into the same voids of amorphous W₄N, in which only the guest changes", "guest": "Na", "host": "amorphous W₄N", "what": "One extra Na atom, put in turn into each cell's roomiest void and the roomiest that lies 4.5 Å or more from that, and the lowest way that was found out of the place in which it comes to rest. That can be the site of a host atom, which it has pushed away. These are single hops, often uphill or with neighbours moving too, and not a path across the film.", "method": "Plane-wave PAW DFT in our DFT code, in neutral cells at the host's own lattice, with a Gaussian smearing of 0.1 eV and no vibrational terms. r²SCAN relaxed the atoms to about 0.025 eV/Å, and ran climbing-image elastic bands to 0.06, at the one k-point (¼, ¼, ¼) and without the program's default test that a top has only one unstable direction. Its energies are single points with a search for lower electronic states, on a shifted 2×2×2 mesh, with a smooth cutoff centred on 510 eV, and are extrapolated to no smearing. PBEsol and RPBE have the same structures, scaled to the host's volume in that functional, with no relaxation or search of their own, so a very low barrier can come out negative. They start from r²SCAN's state, or for a foreign guest from V to Ni afresh, with a moment on it.", "search": "The learned potential PET-MAD-S 1.6 let the guest fall, up to six times, to any lower state that it found within 2 Å or behind a barrier under 0.3 eV. It then pulled it in up to 16 directions until it rested in a well 2 Å or more away, and relaxed up to six of those paths. r²SCAN ran up to four of the lowest. From r²SCAN's start, another learned potential then made bands to up to 32 points around the guest, and r²SCAN ran up to three of the lowest. Where r²SCAN met a lower start, both searches proposed again from there, for up to six rounds in all. r²SCAN's lowest band from the last start that moves the guest 1.8 Å or more is given, with any that ends in a well preferred. In 2 of the voids a like guest's result pointed to a much lower path or site, so its path, or its whole structure with this guest in its place, was tried too, with more rounds from any lower start. ", "definitions": "The solution energy is the cell's with the guest, less the host's and that of an atom of the guest's element. Where the host relaxed to a lower state once the guest was taken out, that state is the reference (host_settled_by_eV). The barrier is the path's top over its start, and the top over the element is the sum of those two. Any settling of the glass along the path counts in its top and end. An element's reference is its crystal, relaxed in each functional: body-centred cubic Na. A rate is (kT/h) exp(−barrier/kT), with that prefactor assumed, for a guest that is already at the start. It ignores the hop back, and so is no rate of diffusion. Neighbours lie within 0.45 Å of the sum of the two covalent radii. Charges and volumes are Bader's, and are null where the program warned of unstable basins at or beside the guest, and for Be, whose charges proved erratic. Moments are Hirshfeld's, and in a host that is otherwise no magnet a small one on the cell alone may be an artefact. atoms_near lists those within 3.6 Å of the guest, by their x, y and z from it in Å. band is at the one k-point, and gives each image's distance of the guest from its start in Å, and its energy in eV. Of the other bands, an unfinished one was usually stopped as too high, so its top is no saddle, and one to no well ends under 0.05 eV below its top. band's_warnings are the program's own codes. estimated_change_at_a_relaxed_volume_eV comes from the pressures and the bulk modulus, and isn't included in any value.", "lab_check": "This missed its check. It rests on three loose measurements of Cu's activation energy, with a mark of 25% on average. The last probably includes the energy of solution, and our mean top over the element is 58% under it. We found no value that we could use for amorphous Ta–N, Ta–Si–N, Ti–Si–N, W–N or a carbide. In 32 scored cases in metallic glasses the same barrier was on average 53% off, and too low in all. So these single hops' barriers and rates shouldn't be taken for those of long-range diffusion. No solution energy was checked.", "known_errors": "Sites differ, so in nitrides and carbides a case's mean solution energy has a standard error of about 0.24 eV (34% of its typical size), and its mean barrier one of 0.23 eV (18%). In other hosts those are 0.16 eV (26%) and 0.18 eV (16%). A missed path leaves a barrier too high, and a missed site leaves a solution energy too high and usually its barrier too low. A settling of the glass that no run exposed counts as binding, and leaves a solution energy too low. The later rounds of the search lowered the first round's top by over 0.1 eV in 161 of 791 voids. In 5% of hops the motion across the top is chiefly the host's, so the barrier of the guest's own step may differ. In 15 cases, a search twice as hard from another seed moved 90 solution energies by a mean of 0.24 eV (31% of their mean size): 22 down and 14 up by over 0.1 eV, and at worst by 2.0. It moved 88 barriers by a mean of 0.29 eV (22% of their mean size): 22 down and 24 up by over 0.1 eV, and at worst by 2.5. It moved those 15 cases' mean barriers by a mean of 0.16 eV (12% of their mean size). Going from the one k-point to the mesh moved 1309 barriers of voids and vacancies by a mean of 0.05 eV (5% of their mean size), and a 3×3×3 mesh then moved 16 voids' barriers by a mean of 0.02 eV (1% of their mean size). VASP's r²SCAN, on the same structures, differed from 23 barriers by a mean of 0.005 eV (0.5% of their mean size). The test of a top's order left 13 voids' barriers unchanged, 12 of them in metallic glasses. Three more, in trial cells of nitrides, gave no comparison, as the repeat found a lower start. No larger cell was tried.", "the_host": {"cells": "3 periodic cells with no surface, chosen from four or five for a low energy and no strong Bragg peak, though so small a cell can be partly ordered or demixed. Learned potentials quenched them from the melt (NEP89, under 1 GPa, at about 200 and 600 K/ps; PET-MAD-S 1.6 at about 1000 K/ps), with springs to keep hot anions from pairing. The learned PET-MAD-S 1.6 annealed each briefly and kept whichever of 550 or more local disturbances, swaps of unlike atoms among them, lowered it, and r²SCAN relaxed it to about zero stress. Such a glass can still settle further, and a deposited film can be more porous, less pure or crystalline.", "atoms_in_a_cell": {"N": 20, "W": 80}, "in_r²SCAN_without_spin": {"density_g_cm3": 17.42, "one_cell's_rough_bulk_modulus_GPa": 300, "states_at_the_Fermi_level_per_eV_and_atom": 0.53, "mean_Bader_charges_e": {"N": -1.56, "W": 0.39}}}, "over_the_voids": {"solution_energy_eV": {"count": 6, "mean": {"r²SCAN": 2.63, "PBEsol": 2.68, "RPBE": 2.82}, "r²SCAN's_range": [-0.63], "r²SCAN's_standard_error": 0.75, "methods'_agreement_beyond_0.05_eV": {"on_each_member's_sign": {"agree": 6, "disagree": 0}, "on_each_pair's_order": {"agree": 14, "disagree": 1}}}, "barrier_eV": {"count": 6, "mean": {"r²SCAN": 2.3, "PBEsol": 2.32, "RPBE": 2.11}, "r²SCAN's_range": [5.6], "r²SCAN's_standard_error": 0.7, "methods'_agreement_beyond_0.05_eV": {"on_each_member's_sign": {"agree": 6, "disagree": 0}, "on_each_pair's_order": {"agree": 14, "disagree": 0, "too_close_to_tell": 1}}}, "top_over_the_element_eV": {"count": 6, "mean": {"r²SCAN": 4.93, "PBEsol": 4.99, "RPBE": 4.93}, "r²SCAN's_range": [3.89], "r²SCAN's_standard_error": 0.25, "methods'_agreement_beyond_0.05_eV": {"on_each_member's_sign": {"agree": 6, "disagree": 0}, "on_each_pair's_order": {"agree": 12, "disagree": 1, "too_close_to_tell": 2}}}}, "voids": [{"cell": 1, "barrier_eV": {"PBEsol": 1.05, "RPBE": 1.08}, "end_over_start_eV": {"PBEsol": -0.58, "RPBE": -0.65}, "log10_of_the_hop's_rate_per_s": {"100 °C": {"r²SCAN": -2.3, "PBEsol": -1.4, "RPBE": -1.7, "spread": 0.9}, "400 °C": {"r²SCAN": 4.7, "PBEsol": 5.3, "RPBE": 5.1, "spread": 0.6}}, "in_r²SCAN": {"start's_distance_from_the_void_Å": 0.6, "at_the_start": {"neighbours": {"N": {"count": 2, "shortest_Å": 2.01, "mean_Å": 2.19}, "W": {"count": 10, "shortest_Å": 2.5, "mean_Å": 2.76}}, "charge_e": 0.71, "volume_Å³": 5.6, "moment_μB": 0.0}, "host_atoms_displaced_over_1_Å_at_the_start": {"W": 1}, "rise_in_the_cell's_pressure_on_insertion_GPa": 2.99, "estimated_change_at_a_relaxed_volume_eV": {"solution_energy": -0.14, "barrier": 0.0}, "at_the_top": {"neighbours": {"N": {"count": 1, "shortest_Å": 2.19, "mean_Å": 2.19}, "W": {"count": 13, "shortest_Å": 2.45, "mean_Å": 2.99}}, "charge_e": 0.72, "volume_Å³": 6.1, "moment_μB": 0.0, "atoms_near": "N -0.38 1.32 1.71; W 2.40 -0.06 0.52; W -2.02 0.00 -1.46; W -1.67 -0.29 2.01; W 1.28 -2.12 -1.11; W -0.64 2.24 -1.44; W 0.85 -2.28 1.65; N -1.32 -2.28 1.55; W -2.15 2.09 0.67; W 0.97 0.40 -2.90; W 1.57 2.23 1.44; N 0.94 3.15 -0.44; W 0.60 0.26 3.30; W -2.39 -2.37 -0.40; W 2.27 2.11 -1.47; W -0.73 -2.02 -2.79"}, "moving_most_across_the_top": "N, 5.6 Å from the guest", "at_the_end": {"neighbours": {"N": {"count": 1, "shortest_Å": 2.37, "mean_Å": 2.37}, "W": {"count": 14, "shortest_Å": 2.56, "mean_Å": 3.04}}, "charge_e": 0.73, "volume_Å³": 6.4, "moment_μB": 0.0}, "jump_Å": 2.61, "neighbours_left_behind": 6, "other_atoms_that_moved_over_1_Å": ["W 2.5", "N 1.9", "W 1.2"], "band": [[0.0, 0.0], [0.3, 0.73], [0.7, 0.96], [1.1, 0.66], [1.4, 0.51], [1.8, 0.78], [2.0, 1.2], [2.2, 0.91], [2.4, 0.36], [2.4, 0.08], [2.6, -0.48]], "other_bands'_tops_eV": ["1.32 (unfinished)", "1.96 (unfinished)", "2.92 (unfinished)", "3.26 (unfinished)", "3.38 (unfinished)"], "moved_with_spin": false, "rise_in_the_cell's_pressure_from_start_to_top_GPa": 0.02}}, {"cell": 1, "solution_energy_eV": {"r²SCAN": 2.68, "PBEsol": 2.78, "RPBE": 2.75}, "barrier_eV": {"r²SCAN": 1.22, "PBEsol": 1.28, "RPBE": 1.15}, "top_over_the_element_eV": {"r²SCAN": 3.89, "PBEsol": 4.07, "RPBE": 3.9}, "end_over_start_eV": {"r²SCAN": 1.06, "PBEsol": 1.1, "RPBE": 1.09}, "log10_of_the_hop's_rate_per_s": {"100 °C": {"r²SCAN": -3.6, "PBEsol": -4.4, "RPBE": -2.6, "spread": 1.8}, "400 °C": {"r²SCAN": 4.0, "PBEsol": 3.5, "RPBE": 4.5, "spread": 1.0}}, "in_r²SCAN": {"start's_distance_from_the_void_Å": 3.1, "at_the_start": {"neighbours": {"N": {"count": 3, "shortest_Å": 2.18, "mean_Å": 2.41}, "W": {"count": 11, "shortest_Å": 2.5, "mean_Å": 2.91}}, "charge_e": 0.73, "volume_Å³": 6.0, "moment_μB": 0.0}, "host_atoms_displaced_over_1_Å_at_the_start": {"W": 1}, "rise_in_the_cell's_pressure_on_insertion_GPa": 3.15, "estimated_change_at_a_relaxed_volume_eV": {"solution_energy": -0.16, "barrier": -0.11}, "at_the_top": {"neighbours": {"N": {"count": 2, "shortest_Å": 2.13, "mean_Å": 2.15}, "W": {"count": 12, "shortest_Å": 2.44, "mean_Å": 3.04}}, "charge_e": 0.74, "volume_Å³": 6.3, "moment_μB": 0.0, "atoms_near": "N -1.23 1.68 -0.43; N 1.54 1.22 0.93; W -1.87 -1.52 0.40; W 2.06 -0.86 1.20; W -0.63 1.08 -2.29; W 2.52 1.31 -0.88; W 0.41 2.94 0.20; W 2.28 -1.47 -1.35; W -1.91 1.97 1.53; W 0.43 -3.07 0.60; W -0.21 -1.51 2.84; N 0.69 -0.05 -3.19; W 0.93 1.64 2.79; W -3.23 0.87 -0.69; N -0.84 -2.37 -2.53; W -2.53 -1.27 -2.19"}, "moving_most_across_the_top": "W, 3.0 Å from the guest", "at_the_end": {"neighbours": {"N": {"count": 2, "shortest_Å": 2.08, "mean_Å": 2.1}, "W": {"count": 12, "shortest_Å": 2.42, "mean_Å": 2.96}}, "charge_e": 0.74, "volume_Å³": 5.9, "moment_μB": 0.0}, "jump_Å": 2.21, "neighbours_left_behind": 7, "other_atoms_that_moved_over_1_Å": ["W 1.3"], "band": [[0.0, 0.0], [0.0, 0.14], [0.3, 0.25], [0.9, 0.63], [1.4, 1.05], [1.7, 1.29], [2.2, 1.08]], "other_bands'_tops_eV": ["1.29", "4.14 (unfinished)", "5.63 (unfinished)"], "moved_with_spin": false, "rise_in_the_cell's_pressure_from_start_to_top_GPa": 1.03}}, {"cell": 2, "solution_energy_eV": {"r²SCAN": 4.25, "PBEsol": 4.42, "RPBE": 4.4}, "barrier_eV": {"r²SCAN": 1.15, "PBEsol": 1.08, "RPBE": 0.98}, "top_over_the_element_eV": {"r²SCAN": 5.4, "PBEsol": 5.5, "RPBE": 5.37}, "end_over_start_eV": {"r²SCAN": 0.92, "PBEsol": 0.86, "RPBE": 0.85}, "log10_of_the_hop's_rate_per_s": {"100 °C": {"r²SCAN": -2.7, "PBEsol": -1.7, "RPBE": -0.3, "spread": 2.4}, "400 °C": {"r²SCAN": 4.5, "PBEsol": 5.1, "RPBE": 5.8, "spread": 1.3}}, "host_settled_by_eV": {"r²SCAN": 0.21}, "in_r²SCAN": {"start's_distance_from_the_void_Å": 0.5, "at_the_start": {"neighbours": {"N": {"count": 2, "shortest_Å": 2.21, "mean_Å": 2.31}, "W": {"count": 11, "shortest_Å": 2.49, "mean_Å": 2.86}}, "charge_e": 0.71, "volume_Å³": 5.7, "moment_μB": 0.0, "atoms_near": "N -1.50 1.06 1.23; N 0.85 1.46 1.70; W 2.03 -0.17 1.42; W -0.41 -1.74 -1.75; W 1.30 2.20 -0.25; W -1.97 1.54 -0.71; W -2.40 -0.73 1.00; W -0.01 -2.46 1.18; W 0.40 1.36 -2.59; W 2.54 -0.25 -1.53; W -0.58 0.24 2.94; W -0.73 2.91 1.64; W 2.22 -2.67 -0.30"}, "host_atoms_displaced_over_1_Å_at_the_start": {"W": 1}, "rise_in_the_cell's_pressure_on_insertion_GPa": 3.41, "estimated_change_at_a_relaxed_volume_eV": {"solution_energy": -0.29, "barrier": -0.05}, "at_the_top": {"neighbours": {"N": {"count": 2, "shortest_Å": 2.18, "mean_Å": 2.26}, "W": {"count": 11, "shortest_Å": 2.49, "mean_Å": 2.9}}, "charge_e": 0.72, "volume_Å³": 5.9, "moment_μB": 0.0, "atoms_near": "N -1.67 1.09 0.88; N 0.95 1.02 1.87; W 0.03 -1.91 -1.60; W -2.03 -0.92 1.21; W 1.69 1.90 0.00; W 2.24 -0.54 1.48; W -1.47 2.25 -0.66; W 0.73 1.21 -2.47; W 0.34 -2.62 1.21; W -0.22 -0.30 3.09; W 2.80 -0.49 -1.34; W -0.45 2.50 1.98; N -1.20 1.79 -2.61; W -1.47 -0.29 -3.26"}, "moving_most_across_the_top": "N, 2.2 Å from the guest", "at_the_end": {"neighbours": {"N": {"count": 2, "shortest_Å": 2.13, "mean_Å": 2.15}, "W": {"count": 10, "shortest_Å": 2.5, "mean_Å": 2.93}}, "charge_e": 0.72, "volume_Å³": 6.1, "moment_μB": 0.0}, "jump_Å": 2.29, "neighbours_left_behind": 7, "other_atoms_that_moved_over_1_Å": ["W 1.7", "W 1.6", "N 1.2"], "band": [[0.0, 0.0], [0.1, 0.17], [0.2, 0.22], [0.3, 0.59], [0.5], [0.7, 0.87], [0.9, 0.78], [1.2, 0.81], [1.6, 0.83], [2.0, 0.8], [2.3, 0.76]], "other_bands'_tops_eV": ["1.09", "1.11", "1.76 (to no well)", "1.16 (unfinished)", "1.36 (unfinished)", "1.52 (unfinished)"], "moved_with_spin": false, "rise_in_the_cell's_pressure_from_start_to_top_GPa": 0.36}}, {"cell": 2, "solution_energy_eV": {"r²SCAN": 2.61, "PBEsol": 2.71, "RPBE": 2.83}, "end_over_start_eV": {"r²SCAN": 0.58, "PBEsol": 0.68, "RPBE": 0.48}, "log10_of_the_hop's_rate_per_s": {"100 °C": {"r²SCAN": -17.7, "PBEsol": -19.6, "RPBE": -14.8, "spread": 4.8}, "400 °C": {"r²SCAN": -3.8, "PBEsol": -4.8, "RPBE": -2.2, "spread": 2.6}}, "host_settled_by_eV": {"r²SCAN": 0.21}, "in_r²SCAN": {"start's_distance_from_the_void_Å": 0.6, "at_the_start": {"neighbours": {"N": {"count": 3, "shortest_Å": 2.08, "mean_Å": 2.22}, "W": {"count": 11, "shortest_Å": 2.6, "mean_Å": 2.93}}, "charge_e": 0.76, "volume_Å³": 6.0, "moment_μB": 0.0, "atoms_near": "N -1.71 1.19 0.00; N 2.13 0.33 0.21; N -0.54 -1.43 -1.86; W -0.27 2.19 -1.38; W -0.79 -2.53 -0.01; W 1.65 0.12 2.09; W 2.10 -1.76 0.02; W -2.38 -0.31 -1.59; W 2.24 0.67 -1.79; W -2.51 0.21 1.65; W 0.07 -1.89 2.35; W 2.00 2.42 0.43; W -0.11 0.05 -3.21; N -2.68 -1.88 -0.14; W -1.18 2.91 1.20; N 1.03 -3.25 -0.81"}, "host_atoms_displaced_over_1_Å_at_the_start": {"W": 1}, "rise_in_the_cell's_pressure_on_insertion_GPa": 2.86, "estimated_change_at_a_relaxed_volume_eV": {"solution_energy": -0.22, "barrier": -0.27}, "at_the_top": {"neighbours": {"N": {"count": 3, "shortest_Å": 1.98, "mean_Å": 2.29}, "W": {"count": 10, "shortest_Å": 2.45, "mean_Å": 3.0}}, "charge_e": 0.76, "volume_Å³": 6.2, "moment_μB": 0.0}, "moving_most_across_the_top": "the guest", "at_the_end": {"neighbours": {"N": {"count": 2, "shortest_Å": 2.25, "mean_Å": 2.28}, "W": {"count": 13, "shortest_Å": 2.43, "mean_Å": 3.08}}, "charge_e": 0.74, "volume_Å³": 6.2, "moment_μB": 0.0}, "jump_Å": 3.3, "neighbours_left_behind": 8, "other_atoms_that_moved_over_1_Å": ["W 1.8"], "band": [[0.0, 0.0], [0.2, 0.71], [0.3, 0.97], [0.5, 1.64], [0.5, 1.44], [0.8, 1.74], [1.6, 2.35], [2.5, 1.49], [3.2, 0.48], [3.3, 0.36], [3.3, 0.68]], "band's_warnings": ["neb_end_point"], "other_bands'_tops_eV": ["2.61", "4.23 (unfinished)"], "proposed_paths_that_gave_no_band": 1, "moved_with_spin": false, "rise_in_the_cell's_pressure_from_start_to_top_GPa": 1.84}}, {"cell": 3, "doubts": ["Some of these results are doubtful; see the notes after them."], "solution_energy_eV": {"r²SCAN": -0.63, "PBEsol": -0.58, "RPBE": -0.2}, "barrier_eV": {"r²SCAN": 5.6, "PBEsol": 5.62, "RPBE": 5.09}, "top_over_the_element_eV": {"r²SCAN": 4.97, "PBEsol": 5.04, "RPBE": 4.88}, "end_over_start_eV": {"r²SCAN": 4.14, "PBEsol": 4.31, "RPBE": 3.65}, "log10_of_the_hop's_rate_per_s": {"100 °C": {"r²SCAN": -62.7, "PBEsol": -63.0, "RPBE": -55.8, "spread": 7.2}, "400 °C": {"r²SCAN": -28.7, "PBEsol": -28.9, "RPBE": -24.9, "spread": 4.0}}, "host_settled_by_eV": {"r²SCAN": 0.89}, "in_r²SCAN": {"start's_distance_from_the_void_Å": 1.9, "at_the_start": {"neighbours": {"N": {"count": 5, "shortest_Å": 2.14, "mean_Å": 2.36}, "W": {"count": 11, "shortest_Å": 2.91, "mean_Å": 3.17}}, "charge_e": 0.82, "volume_Å³": 6.7, "moment_μB": 0.0, "atoms_near": "N 0.47 -1.62 1.33; N 0.60 1.80 1.31; N 2.28 0.00 -0.59; N -2.10 1.29 0.13; N -0.07 -2.04 -1.50; W -0.84 2.77 0.33; W -0.51 -2.90 0.23; W -1.95 1.11 -1.96; W 0.95 1.64 -2.34; W 2.37 1.84 0.35; W -3.05 -0.43 0.38; W 2.20 -1.83 -1.32; W -0.03 -0.82 -3.10; W -0.67 -1.37 2.91; W -0.45 1.66 3.09"}, "host_atoms_displaced_over_1_Å_at_the_start": {"N": 3, "W": 3}, "rise_in_the_cell's_pressure_on_insertion_GPa": 1.08, "estimated_change_at_a_relaxed_volume_eV": {"solution_energy": -0.06, "barrier": -0.35}, "at_the_top": {"neighbours": {"N": {"count": 3, "shortest_Å": 2.26, "mean_Å": 2.36}, "W": {"count": 9, "shortest_Å": 2.53, "mean_Å": 2.99}}, "charge_e": 0.75, "volume_Å³": 6.7, "moment_μB": 0.0}, "moving_most_across_the_top": "W, 2.5 Å from the guest", "at_the_end": {"neighbours": {"N": {"count": 3, "shortest_Å": 2.24, "mean_Å": 2.33}, "W": {"count": 12, "shortest_Å": 2.71, "mean_Å": 3.2}}, "charge_e": 0.78, "volume_Å³": 7.0, "moment_μB": 0.0}, "jump_Å": 3.79, "neighbours_left_behind": 11, "other_atoms_that_moved_over_1_Å": ["W 1.7", "W 1.3"], "band": [[0.0, 0.0], [0.1, 0.3], [0.2, 1.28], [0.2, 2.3], [0.7, 2.83], [1.6, 4.22], [2.2, 4.91], [3.0, 5.28], [3.4, 5.46], [3.6, 4.43], [3.8, 3.94]], "other_bands'_tops_eV": ["5.53", "6.52 (unfinished)", "6.52 (unfinished)"], "moved_with_spin": false, "rise_in_the_cell's_pressure_from_start_to_top_GPa": 2.92}, "notes_on_the_results": {"doubts": ["The host settled by 0.9 eV around this guest, so its cell is no longer quite the one that other guests met."]}}, {"cell": 3, "solution_energy_eV": {"r²SCAN": 2.35, "PBEsol": 2.14, "RPBE": 2.53}, "barrier_eV": {"r²SCAN": 2.42, "PBEsol": 2.45, "RPBE": 2.31}, "top_over_the_element_eV": {"r²SCAN": 4.77, "PBEsol": 4.6, "RPBE": 4.84}, "end_over_start_eV": {"r²SCAN": 1.67, "PBEsol": 1.71, "RPBE": 1.61}, "log10_of_the_hop's_rate_per_s": {"100 °C": {"r²SCAN": -19.8, "PBEsol": -20.3, "RPBE": -18.3, "spread": 2.0}, "400 °C": {"r²SCAN": -5.0, "PBEsol": -5.2, "RPBE": -4.1, "spread": 1.1}}, "in_r²SCAN": {"start's_distance_from_the_void_Å": 0.8, "at_the_start": {"neighbours": {"N": {"count": 1, "shortest_Å": 2.1, "mean_Å": 2.1}, "W": {"count": 12, "shortest_Å": 2.55, "mean_Å": 2.93}}, "charge_e": 0.71, "volume_Å³": 6.0, "moment_μB": 0.0}, "host_atoms_displaced_over_1_Å_at_the_start": {"N": 1}, "rise_in_the_cell's_pressure_on_insertion_GPa": 1.77, "estimated_change_at_a_relaxed_volume_eV": {"solution_energy": -0.04, "barrier": -0.09}, "at_the_top": {"neighbours": {"N": {"count": 2, "shortest_Å": 2.23, "mean_Å": 2.24}, "W": {"count": 11, "shortest_Å": 2.55, "mean_Å": 3.05}}, "charge_e": 0.75, "volume_Å³": 6.7, "moment_μB": 0.0, "atoms_near": "N 1.67 1.48 0.15; N -1.77 0.52 1.30; W 0.47 -1.71 -1.83; W -0.01 2.59 -0.26; W -0.45 -0.07 2.68; W -2.24 -1.43 0.74; W 2.30 0.72 -1.60; N 1.71 -0.41 2.48; W 0.11 -2.96 0.91; W 3.02 0.20 0.91; W -3.05 1.30 0.00; W 2.76 -2.01 -0.41; W -1.16 2.41 2.19; W -3.02 -0.83 -1.71"}, "moving_most_across_the_top": "the guest", "at_the_end": {"neighbours": {"N": {"count": 3, "shortest_Å": 2.17, "mean_Å": 2.2}, "W": {"count": 12, "shortest_Å": 2.66, "mean_Å": 3.01}}, "charge_e": 0.76, "volume_Å³": 6.0, "moment_μB": 0.0}, "jump_Å": 3.63, "neighbours_left_behind": 8, "other_atoms_that_moved_over_1_Å": ["W 2.3", "N 2.2"], "band": [[0.0, 0.0], [0.3, 0.71], [0.6, 0.57], [0.6, 0.72], [0.6, 0.51], [1.1, 0.94], [1.6, 1.68], [2.5, 2.32], [3.2, 2.11], [3.5, 1.76], [3.6, 1.66]], "other_bands'_tops_eV": ["2.58 (unfinished)", "4.49 (unfinished)"], "proposed_paths_that_gave_no_band": 1, "moved_with_spin": false, "rise_in_the_cell's_pressure_from_start_to_top_GPa": 1.24}}], "run_times": ["a search for paths on the learned potential PET-MAD-S 1.6 (101 atoms): 6,408 s on 16 vCPUs (AMD EPYC).", "r²SCAN relaxations and elastic bands in our DFT code, for a guest in a void, 18 runs (101 atoms): 14 to 119 s each on one H100.", "searches for saddles and their ends with a learned potential, and not DFT, 7 runs (101 atoms): 25 to 127 s each on one shared H100.", "a search for paths on the learned potential PET-MAD-S 1.6, 2 runs (101 atoms): 2,520 to 2,755 s each on 4 vCPUs (AMD EPYC, AMD EPYC 9755).", "searches for lower electronic states, and single points in r²SCAN, PBEsol and RPBE, in our DFT code, 9 runs (100 to 101 atoms): 29 to 99 s each on one H100.", "r²SCAN relaxation of an element's crystal in our DFT code (1 atoms): 8 s on 8 vCPUs (AMD EPYC).", "PBEsol relaxation of an element's crystal in our DFT code (1 atoms): 6 s on 8 vCPUs (AMD EPYC).", "RPBE relaxation of an element's crystal in our DFT code (1 atoms): 7 s on 8 vCPUs (AMD EPYC).", "searches for lower electronic states, and single points in r²SCAN, PBEsol and RPBE, in our DFT code, 3 runs (100 atoms): 28 to 32 s each on one H200."]}